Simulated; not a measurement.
{"formula": "SrYb2O4", "space_group": "Pnma", "property": "band gap", "method": {"name": "HSE06, without phonons or spin–orbit coupling", "program": "dft", "known_error": "We have no test on such magnets, and in our tests on 44 magnetic insulators of 3d metals HSE06 missed the measured gap by 0.7 eV on average."}, "notes": ["The least direct gap is taken within one spin.", "HSE06's band edges were sought on its k-mesh, at points where the ground state's bands lie at or near their edges, and where its own levels pointed to a narrower gap. So a place that symmetry doesn't fix is usually taken from those bands, and is only rough.", "HSE06 with spin–orbit coupling isn't set up here for magnets.", "Spin–orbit coupling, which is left out, splits a partly filled f shell, and may change this gap markedly.", "Coordinates of k are in the reciprocal axes of the conventional cell.", "The remaining notes are on the crystal's structure and ground state.", "r²SCAN binds trivalent Yb too weakly, by about 0.6 eV for each Yb atom beyond its usual error, and divalent YbCl₂ by 0.4, in our tests against measurement. It also puts Yb's filled 4f levels too high, which narrows the gap of a compound of divalent Yb or closes it.", "The ground state's band edges weren't searched for again with spin–orbit coupling, so its gap with that may be too wide. The ground state's two gaps alone don't show whether spin–orbit coupling has inverted the bands.", "r²SCAN can choose the wrong magnetic order, or give one to a crystal that really has none."], "caution": "The crystal's structure or ground state is in some doubt; see the notes after the results.", "values": {"band_gap_eV": 4.54, "gap_type": "indirect", "valence_top_at": "Γ", "conduction_bottom_at": "near k = (0, 0.44, 0)", "least_direct_gap_eV": 4.59, "least_direct_gap_at": "Γ", "band_gap_with_spin_orbit_eV": null}, "structure": {"cell": {"a": 9.946, "b": 3.354, "c": 11.777}, "sites": [["Sr", "4c", 0.2464, 0.25, 0.1509], ["Yb", "4c", 0.074, 0.25, 0.3877], ["Yb", "4c", 0.079, 0.25, 0.8912], ["O", "4c", 0.0751, 0.25, 0.5757], ["O", "4c", 0.2909, 0.25, 0.8269], ["O", "4c", 0.3771, 0.25, 0.5196], ["O", "4c", 0.4802, 0.25, 0.2834]], "relaxed_in": "r²SCAN", "starting_structure": "a measured one from the Crystallography Open Database"}, "ground_state": {"method": "r²SCAN", "program": "dft", "energy_above_hull_meV_per_atom": 0, "band_gap_eV": 0.48, "band_gap_with_spin_orbit_eV": 0.35, "magnetic_order": "ferromagnetic", "kind_of_order_is_decided_in_this_method": false}, "notes_on_the_results": {"notes": ["Both edges belong to the minority spin.", "The remaining notes are on the crystal's structure and ground state.", "The magnetic order is undecided, since the lowest states are too close to rank with confidence."]}, "run_times": {"this_property": ["HSE06 single point with band energies (28 atoms, 24 k-points, bands at 5 k-points, spin-polarised): 34 min on 16 vCPUs (AMD EPYC)."]}}